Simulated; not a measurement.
{"formula": "Ba4CeV3O12", "space_group": "Im-3m", "property": "magnetic ground state among collinear orders", "method": {"name": "r²SCAN+U (U = 1 eV on Ce and 1 eV on V)", "program": "dft", "known_error": "On oxides and halides with a U in our tests, it told rightly whether a magnet has a net moment or is an antiferromagnet in 158 of 184, missed measured ordered moments by 0.3 μB on average, and gave an order to 10 of 11 that really have none."}, "notes": ["The moments are spins alone, and a site's is that within a sphere whose radius is about 0.4 of its atom's shortest bond.", "A U can give moments to a compound with one d electron that really has none, as it does the metal SrVO₃, and VO₂, whose ions really pair."], "caution": "Some of these results are doubtful; see the notes after them.", "values": {"magnetic_order": "ferromagnetic", "kind_of_order_is_decided_in_this_method": true, "net_moment_μB_per_formula_unit": 3.0, "magnetisation_T": 0.13, "site_moments_μB": {"Ce": 0.04, "V": 0.82}, "list_of_orders": [{"order": "parallel spins", "energy_meV_per_magnetic_atom": 0}, {"order": "spins opposed in 1/6 of the V–V pairs at 4.07 Å and 1/3 at 5.76 Å", "energy_meV_per_magnetic_atom": 8.2}, {"order": "spins opposed in 1/3 of the V–V pairs at 4.07 Å and half at 5.76 Å", "energy_meV_per_magnetic_atom": 15.7}, {"order": "spins opposed in 1/3 of the V–V pairs at 4.07 Å and 2/3 at 5.76 Å", "energy_meV_per_magnetic_atom": 17.1}, {"order": "spins opposed in all of the V–V pairs at 4.07 Å and none at 5.76 Å", "energy_meV_per_magnetic_atom": 49}]}, "structure": {"cell": {"a": 8.139}, "sites": [["Ba", "8c", 0.25, 0.25, 0.25], ["Ce", "2a", 0, 0, 0], ["V", "6b", 0, 0.5, 0.5], ["O", "12d", 0.25, 0, 0.5], ["O", "12e", 0.2695, 0, 0]], "relaxed_in": "r²SCAN+U (U = 1 eV on Ce and 1 eV on V)", "starting_structure": "a calculated one from the Alexandria database"}, "ground_state": {"method": "r²SCAN+U", "program": "dft", "energy_above_hull_meV_per_atom": 111}, "notes_on_the_results": {"notes": ["By their coarse meshes of k-points, the list's energies can be several meV off.", "The pairs that O bridges at over 140° are V–O–V at 4.07 Å (180°).", "This is the lowest state found from seven collinear starts. The list's distances and energies, per V, are from rougher runs with fewer k-points, on the structure relaxed from parallel spins. With the two compared states relaxed and with the full k-points, the best other state of short period (spins opposed in 1/3 of the pairs at 4.07 Å and half at 5.76 Å) lies 14.3 meV per V higher. An order that turns over less often, as with two layers up and two down, or unevenly, as with one spin in four, lies closer to parallel spins, at +7.9 meV per V with the full k-points, but isn't counted as the best other state. The list leaves out further states, from +33 up.", "The electrons with a U may settle in several states, and this is the lowest that a search found in this cell."]}}